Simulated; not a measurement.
{"formula": "Rb3Nd2AcS6", "space_group": "C2/m", "property": "refractive index and optical absorption", "method": {"name": "r²SCAN+rVV10 by independent particles, moved to HSE06's gap, without excitons, local fields, phonons or spin–orbit coupling", "program": "our DFT code", "known_error": "We have no test with 4f electrons held in the core, and in our tests on 54 other crystals with direct gaps over 1.2 eV, it missed the refractive index measured below the gap by 3% on average."}, "notes": ["The 4f electrons of Nd are held in the core, so every transition from or to them is missing, and the real crystal can absorb light below these onsets.", "Spin–orbit coupling, which is left out, may lower the onsets.", "The onsets share the error of HSE06's gap. In our tests on six semiconductors with 4f electrons in the core, HSE06's gap was narrower than the measured one, mostly an edge of absorption, by 0.35 eV on average and by up to 0.6.", "Coordinates of k are in the reciprocal axes of the conventional cell.", "The remaining notes are on the crystal's structure and ground state.", "Nd is calculated as trivalent, with its 4f electrons held in the core, so their moment and levels are left out. Its PAW file is pslibrary's, regenerated with an added f projector that was set by agreement with VASP.", "The gap in r²SCAN+rVV10 is usually too narrow, but the 4f levels that are left out, above all Pr's and Tb's, can really lie inside a wide gap, and make the real one narrower still."], "structure": {"cell": {"a": 7.403, "b": 12.823, "c": 8.02, "beta": 107.94}, "sites": [["Rb", "2a", 0, 0, 0], ["Rb", "4g", 0, 0.3344, 0], ["Nd", "4h", 0, 0.1668, 0.5], ["Ac", "2d", 0, 0.5, 0.5], ["S", "4i", 0.2227, 0, 0.7021], ["S", "8j", 0.2399, 0.3276, 0.7022]], "relaxed_in": "r²SCAN+rVV10", "starting_structure": "a calculated one from the Alexandria database"}, "values": {"refractive_index_at_long_wavelengths": 2.12, "electronic_permittivity": 4.51, "refractive_index_at_589_nm": 2.22, "refractive_index_at_589_nm_by_polarisation": {"perpendicular to the ab plane": 2.14, "along b": 2.26, "along a": 2.26}, "birefringence_at_long_wavelengths": 0.096, "birefringence_at_589_nm": 0.12, "abbe_number": 15, "onset_of_direct_absorption_at_1_per_μm_eV": 3.62, "onset_above_band_gap_eV": 0.28, "onset_of_direct_absorption_at_10_per_μm_eV": 3.78, "direct_absorption_at_589_nm_per_μm": 0, "efficiency_of_an_ideal_solar_cell_0.5_μm_thick_by_direct_absorption_percent": 0.8}, "ground_state": {"method": "r²SCAN+rVV10", "program": "our DFT code", "energy_above_hull_meV_per_atom": 5, "magnetic_order_without_4f_moments": "none"}, "notes_on_the_results": {"notes": ["Every transition is moved up by 0.61 eV, which makes the least direct gap 3.56 eV, as in HSE06. The band gap in HSE06 is 3.34 eV, and without phonons nothing is absorbed between the two.", "The transition across r²SCAN+rVV10's least direct gap, at the zone-boundary point k = (0, 1, 0), is weak: its Kane energy 2|p|²/m is 0.05 eV, as a mean over polarisations. That is summed over the 2 transitions within about 0.03 eV of the lowest. The first transition at that point whose mean Kane energy is 1 eV or more lies 0.10 eV higher.", "The polarisations' onsets lie close together: their spread, from where one reaches 1 per μm to where all do, is 0.06 eV.", "Up to 11 eV, the mean ε₂, smoothed by 0.1 eV, has peaks of 5.0 at 4.6 eV and 7.5 at 7.0 eV."]}, "run_times": {"this_property": ["Our DFT code, HSE06 single point with band energies (12 atoms, 3×3×3 k-mesh, bands at 7 k-points): 6.3 min on 16 vCPUs (Intel Xeon).", "Our DFT code, r²SCAN+rVV10 single point with independent-particle optics, 2 runs (12 atoms, 48 k-points): 24 s (1 k-point for the optics, 49 empty bands) and 7.0 min (86 empty bands, k·p interpolation between the k-points) on 4 vCPUs (AMD EPYC).", "Together these used 2.2 vCPU-hours."]}}